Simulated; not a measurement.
{"formula": "NiCr3(SO4)6", "space_group": "R3", "property": "band gap and magnetic moments under pressure", "method": {"name": "r²SCAN+U (U = 2.4 eV on Ni and 1 eV on Cr), from cells of slightly less and more volume with the shape and atoms relaxed, at 0 K", "program": "dft", "known_error": "In our tests of r²SCAN on nine mostly stiff crystals without moments, the gap's dE/d ln V was on average 1.0 eV from the measured one and its dE/dP 7 meV per GPa, though a soft crystal's error per GPa can be many times that, and those tests say nothing of a magnet's slopes."}, "notes": ["The remaining notes are on the crystal's structure and ground state.", "In our tests on oxides, the gap in r²SCAN with a U missed measured ones by 0.5 eV on average, and was about as often too wide as too narrow.", "r²SCAN+U can choose the wrong magnetic order, or give one to a crystal that really has none."], "caution": "The crystal's structure or ground state is in some doubt; see the notes after the results.", "structure": {"cell": {"a": 8.136, "c": 22.059}, "sites": [["Ni", "3a", 0, 0, -0.0006], ["Cr", "3a", 0, 0, 0.2064], ["Cr", "3a", 0, 0, 0.4937], ["Cr", "3a", 0, 0, 0.6995], ["S", "9b", 0.001, 0.7097, 0.0992], ["S", "9b", 0.0504, 0.3777, 0.2673], ["O", "9b", -0.0154, 0.1897, 0.5424], ["O", "9b", 0.0471, 0.8316, 0.442], ["O", "9b", 0.0864, 0.8612, 0.7489], ["O", "9b", 0.0867, 0.853, 0.0521], ["O", "9b", 0.1418, 0.6875, 0.8238], ["O", "9b", 0.1624, 0.4659, 0.9296], ["O", "9b", 0.1872, 0.4281, 0.6138], ["O", "9b", 0.1996, 0.4448, 0.3157]], "relaxed_in": "r²SCAN+U (U = 2.4 eV on Ni and 1 eV on Cr)", "starting_structure": "a calculated one from the Materials Project"}, "values": {"gap_slope_with_pressure_meV_per_GPa": 26.3, "gap_slope_with_log_volume_eV": -1.59, "least_direct_gap_slope_with_log_volume_eV": -1.93, "log_moment_slope_with_log_volume": 0.22, "hydrostatic_bulk_modulus_GPa": 60.5}, "ground_state": {"method": "r²SCAN+U", "program": "dft", "energy_above_hull_meV_per_atom": 17, "band_gap_eV": 0.08, "magnetic_order": "ferrimagnetic", "kind_of_order_is_decided_in_this_method": false}, "notes_on_the_results": {"notes": ["With 1% less and more volume (steps of 0.01 in ln V), and the shape and atoms relaxed, in the same magnetic order, the pressure changes by +0.62 and −0.59 GPa, which is a bulk modulus of 60.5 GPa. Each 1% of volume changes a by 0.38% and c by 0.25%.", "The r²SCAN+U gap changes by +16 meV when squeezed and by −16 meV when stretched, so dE/d ln V is −1.59 eV and dE/dP is 26.3 meV per GPa.", "The least direct gap changes by +19 meV when squeezed and by −19 meV when stretched, so its dE/d ln V is −1.93 eV and its dE/dP is 31.8 meV per GPa.", "The integral of the spin density's size, which is 0.32 μB per atom, changes by −0.22% when squeezed and by +0.22% when stretched, so d ln m/d ln V is 0.22. The net moment doesn't change.", "The remaining notes are on the crystal's structure and ground state.", "The magnetic order is undecided, since the lowest states are too close to rank with confidence."]}, "run_times": {"this_property": ["r²SCAN+U relaxation in a fixed cell, 5 runs (34 atoms, 6×6×6 k-mesh, spin-polarised): from 78 s (2 steps) to 5.0 min (8 steps) on 16 vCPUs (AMD EPYC), summing to 15 min.", "r²SCAN+U single point with band energies, 3 runs (34 atoms, 6×6×6 k-mesh, bands at 92 k-points, spin-polarised): 1.7 to 2.0 min each on 16 vCPUs (AMD EPYC), summing to 5.7 min.", "Together these used 5.6 vCPU-hours."]}}